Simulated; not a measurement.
{"formula": "Na2AgPaBr8", "space_group": "P2/m", "property": "orbital make-up of the electronic states", "method": {"name": "r²SCAN+rVV10, with Löwdin's projections of the states", "program": "our DFT code", "known_error": "In our tests on 61 crystals, our DFT code and VASP agreed within 0.05 eV on a centre and 1 point on a share nine times in ten, but another choice of orbitals often changes a share by 10 to 60% of itself, and typically moves a centre by 0.1 eV, or by 0.3 for an early metal's d and 0.7 for a metal's p."}, "notes": ["Our DFT code projects the states on free atoms' orbitals, made orthogonal by Löwdin's method, and our own script averages over energy, so counts and shares are approximate.", "A shell's centre is the mean energy of the middle 80% of its filled states, over all its element's atoms, and its marks are the means around their 10% and 90% points. Its count includes its share of the bonds, so a formally empty shell has one too.", "Energies are from the valence-band top, and states are counted down to −12 eV, or −17 for Pa 6d and Br 4p. A shell may have gaps between its marks, so its centre is a mean and needn't be a level. Weight in a distant band can pull a mark far out, and the centre too.", "In reality the 5f states of Pa are much changed by spin–orbit coupling and by correlation, which are left out, so their figures are only a rough guide.", "The shares of the highest filled and the lowest empty state are means over any states that are degenerate with them. Those within 0.3 eV can differ, since a flatter band nearby can outweigh that state.", "The rest of the states lies in shells that aren't named, such as most elements' outer s, or in no orbital, as between the atoms. Most metals' empty p shells aren't projected on, so their neighbours' counts and shares take in part of that weight.", "The d shell of Pa is wide enough to take in part of the neighbours' states, so its weight in the filled states can be too high.", "These states are calculated without spin–orbit coupling, which would split Br 4p.", "The remaining notes are on the crystal's structure and ground state.", "Few compounds of Pa have been made, so a missing competing phase is likelier than usual.", "Where empty 5f levels set the gap, that in r²SCAN+rVV10 can be far narrower than a hybrid functional's, and we haven't tested it against measurement.", "With spin–orbit coupling a gap in r²SCAN+rVV10 is usually too narrow, so it needn't be nearer the real one than the gap without."], "values": {"filled_shells": {"Ag 4d": {"electrons_per_atom": 9.9, "centre_eV": -2.11, "lower_mark_eV": -3.4, "upper_mark_eV": -0.6}, "Pa 6d": {"electrons_per_atom": 2.6, "centre_eV": null, "lower_mark_eV": null, "upper_mark_eV": -2.7}, "Pa 5f": {"electrons_per_atom": 1.6, "centre_eV": -2.44, "lower_mark_eV": -3.0, "upper_mark_eV": -1.3}, "Br 4p": {"electrons_per_atom": 5.3, "centre_eV": -2.48, "lower_mark_eV": -3.9, "upper_mark_eV": -0.9}}, "shares_within_0.3_eV_of_the_valence_band_top_percent": {"Br 4p": 46, "Ag 4d": 37, "Pa 5f": 5, "Pa 6d": 2, "the rest": 10}, "shares_within_0.3_eV_of_the_conduction_band_bottom_percent": {"Pa 5f": 93, "Br 4p": 6, "the rest": 1}, "shares_of_the_highest_filled_state_percent": {"Br 4p": 46, "Ag 4d": 36, "Pa 5f": 9, "the rest": 9}, "shares_of_the_lowest_empty_state_percent": {"Pa 5f": 100}}, "structure": {"cell": {"a": 6.398, "b": 8.836, "c": 6.783, "beta": 94.01}, "sites": [["Na", "2i", 0, 0.225, 0], ["Ag", "1g", 0.5, 0, 0.5], ["Pa", "1h", 0.5, 0.5, 0.5], ["Br", "2m", 0.2509, 0, 0.1884], ["Br", "2n", 0.2438, 0.5, 0.1609], ["Br", "4o", 0.2635, 0.282, 0.6532]], "relaxed_in": "r²SCAN+rVV10", "starting_structure": "a calculated one from the Alexandria database"}, "ground_state": {"method": "r²SCAN+rVV10", "program": "our DFT code", "energy_above_hull_meV_per_atom": 56, "magnetic_order": "none"}, "notes_on_the_results": {"notes": ["Part of Pa 6d lies far down, among the s bands, which pull its lower mark down to −15.1 eV, and can pull its centre too, which comes out at −5.33 eV, so neither is given as a value."]}, "run_times": {"this_property": ["Our DFT code, r²SCAN+rVV10 single point with density of states (12 atoms, 100 k-points, 504-point k-mesh for the density of states): 55 s on 16 vCPUs (Intel Xeon)."]}}